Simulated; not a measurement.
{"material": "amorphous Hf₀.₆Si₀.₄O₁.₇₁N₀.₁₉ on 4H-SiC", "family": "amorphous insulators on GaN and silicon carbide", "design": {"channel": "4H-SiC", "host": "Hf", "guest": "Si", "share": 0.4, "nitrogen": 0.1}, "what": "one cell of amorphous Hf₀.₆Si₀.₄O₁.₇₁N₀.₁₉", "formula": "Hf21N6O61Si14", "method": "Quenched from the melt with the learned potential PET-MAD, which also gave the vibrations, and relaxed with its cell in r²SCAN (our DFT code). The gap with vibrations is from one snapshot, so its difference from the gap at rest is noisy. A gap is at Γ. It passes over one filled level for every 20 anions, and up to as many empty ones that are spread over fewer than ten atoms. The optical permittivity is from r²SCAN in VASP.", "check_against_measurements": {"summary": "Barriers for holes were compared with 18 photoemission values from three groups, mostly of simple oxides on GaN. A change of insulator within one group's values was 0.63 eV off, against 1.03 eV for predicting no change, but among the metal oxides alone it was hardly better than predicting no change. Barriers for electrons failed the same check (1.6 eV off, no better than no change), and oxynitrides, the interface's own dipole and the other properties are unchecked.", "properties": {"barrier for holes": {"bar": "missed, with an error in a change of 0.63 eV, where 0.5 was allowed and predicting no change gives 1.03", "least_change_taken_as_resolved": "0.65 eV"}}, "failed": {"barrier for electrons": "an error in a change of 1.63 eV, against a bar of 0.50 and 1.60 for predicting no change"}}, "known_limit": "Against 12 measured cases on GaN and SiC, ten of this method's conduction edges were within about 0.8 eV, as often high as low. MgO's was about 3 eV too low, and that of an oxide of Al and Ti 1.5 eV too high. So a change in the barrier for electrons between insulators was no better than predicting none.", "caveats": ["By our own rule, a cell is partly crystallised if its cations' strongest Bragg peak is over half a perfect crystal's. Glassy ones have 0.15 to 0.4 of it, and some lie between.", "The hybrid's gaps of these glasses can miss those of real films by about 2 eV either way. Silica's is 9.9 eV against a measured 8.9 (Afanas'ev and Stesmans, 2000), and MgO's barriers on GaN are 2.3 eV for holes and 0.1 for electrons, against a measured 1.2 and 2.8 (Supardan and colleagues, 2019)."], "quench_ps": 13.8, "partly_crystallised": false, "density_g_cm3": 6.452, "optical_permittivity_zz": 3.495, "gap_ev": {"r2scan": 4.595, "hse06": 5.51, "dielectric_dependent_pbe0": 6.604, "dielectric_dependent_pbe0_with_vibrations": 6.489}, "cations": {"Hf": {"anions_around": 6.286, "median_bond_angstrom": 2.129}, "Si": {"anions_around": 4.0, "median_bond_angstrom": 1.636}}, "largest_force_left_ev_angstrom": 0.026, "structure_from_learned_potential": {"lattice_angstrom": [[11.098, 0.0, 0.0], [0.0, 11.098, 0.0], [0.0, 0.0, 11.098]], "sites_fractional": [["O", 0.4134, 0.5556, 0.1108], ["Hf", 0.7963, 0.3315, 0.3124], ["Hf", 0.0187, 0.6473, 0.312], ["Hf", 0.8002, 0.5442, 0.1015], ["O", 0.4719, 0.1237, 0.3368], ["O", 0.7501, 0.5166, 0.2901], ["O", 0.1273, 0.5812, 0.4458], ["Hf", 0.7359, 0.0578, 0.1419], ["Hf", 0.1649, 0.9899, 0.0654], ["Si", 0.9929, 0.1466, 0.2732], ["O", 0.7298, 0.1399, 0.7433], ["O", 0.7757, 0.1676, 0.9939], ["Hf", 0.0782, 0.6263, 0.0137], ["Si", 0.325, 0.4593, 0.8657], ["O", 0.0319, 0.8118, 0.3673], ["O", 0.3885, 0.7535, 0.0159], ["O", 0.3411, 0.556, 0.3175], ["O", 0.0262, 0.2026, 0.4052], ["Hf", 0.5459, 0.8284, 0.6819], ["O", 0.7458, 0.0624, 0.5104], ["Si", 0.5252, 0.2361, 0.265], ["Hf", 0.3095, 0.6181, 0.4925], ["O", 0.9992, 0.0558, 0.9941], ["O", 0.035, 0.25, 0.1671], ["N", 0.1008, 0.2596, 0.9136], ["O", 0.0748, 0.0311, 0.2433], ["O", 0.8857, 0.6131, 0.9195], ["Si", 0.9751, 0.2723, 0.5232], ["O", 0.0076, 0.9754, 0.5906], ["Hf", 0.8161, 0.7397, 0.7695], ["N", 0.9925, 0.4552, 0.0536], ["O", 0.6586, 0.5694, 0.5101], ["Si", 0.3516, 0.4598, 0.2076], ["N", 0.9434, 0.2016, 0.6535], ["O", 0.0363, 0.8302, 0.0105], ["O", 0.272, 0.3872, 0.751], ["O", 0.5665, 0.9775, 0.7849], ["Hf", 0.1752, 0.9082, 0.352], ["O", 0.9826, 0.4408, 0.2956], ["O", 0.2704, 0.9474, 0.9303], ["N", 0.8287, 0.3639, 0.8638], ["O", 0.8387, 0.5556, 0.7019], ["Si", 0.1468, 0.7515, 0.7251], ["O", 0.8145, 0.923, 0.0564], ["O", 0.9223, 0.6607, 0.1585], ["O", 0.2179, 0.0118, 0.4865], ["Hf", 0.5295, 0.5194, 0.629], ["O", 0.0026, 0.7215, 0.7069], ["O", 0.6653, 0.6956, 0.1048], ["Hf", 0.9377, 0.2664, 0.9943], ["O", 0.5012, 0.7524, 0.2598], ["N", 0.2157, 0.3971, 0.1765], ["Si", 0.9305, 0.9259, 0.9715], ["O", 0.5157, 0.9173, 0.5325], ["O", 0.6323, 0.284, 0.3547], ["O", 0.892, 0.6128, 0.4582], ["O", 0.6426, 0.7038, 0.8251], ["O", 0.1917, 0.7376, 0.8653], ["O", 0.5525, 0.2073, 0.872], ["Hf", 0.1246, 0.2855, 0.7368], ["O", 0.8839, 0.9034, 0.8314], ["O", 0.7247, 0.738, 0.3408], ["O", 0.4095, 0.798, 0.7938], ["O", 0.1945, 0.8791, 0.68], ["O", 0.2486, 0.8793, 0.1837], ["Hf", 0.648, 0.2996, 0.9879], ["Si", 0.0642, 0.4018, 0.1816], ["Hf", 0.3407, 0.7159, 0.2058], ["Si", 0.6384, 0.7811, 0.229], ["O", 0.0321, 0.4721, 0.7703], ["O", 0.07, 0.3779, 0.5639], ["Hf", 0.5339, 0.6321, 0.9662], ["Si", 0.319, 0.8166, 0.9009], ["O", 0.4435, 0.5425, 0.8261], ["Hf", 0.2399, 0.2804, 0.0312], ["O", 0.6472, 0.9262, 0.2225], ["Hf", 0.8472, 0.0202, 0.6472], ["O", 0.2873, 0.7677, 0.3835], ["O", 0.1961, 0.6375, 0.6466], ["Hf", 0.568, 0.0724, 0.4832], ["O", 0.1548, 0.6485, 0.1736], ["O", 0.3975, 0.4666, 0.535], ["Hf", 0.0228, 0.5587, 0.5941], ["N", 0.843, 0.1486, 0.259], ["O", 0.1828, 0.1233, 0.6902], ["O", 0.6408, 0.4877, 0.9958], ["O", 0.2692, 0.1263, 0.0999], ["O", 0.2174, 0.5255, 0.9425], ["O", 0.5912, 0.1938, 0.1367], ["Si", 0.8988, 0.4948, 0.8265], ["O", 0.5223, 0.1549, 0.632], ["O", 0.6244, 0.38, 0.6857], ["O", 0.8439, 0.3405, 0.4955], ["Si", 0.1501, 0.0049, 0.6146], ["Si", 0.7499, 0.6106, 0.4079], ["Hf", 0.7801, 0.3048, 0.6904], ["O", 0.4414, 0.3472, 0.2281], ["O", 0.744, 0.844, 0.6485], ["O", 0.4546, 0.6864, 0.5938], ["O", 0.3818, 0.3576, 0.959], ["O", 0.7857, 0.3594, 0.1265], ["Si", 0.5796, 0.1181, 0.7613]]}, "structure_after_r2scan": {"lattice_angstrom": [[10.753, -0.016, -0.097], [-0.016, 11.199, -0.087], [-0.097, -0.087, 11.118]], "sites_fractional": [["O", 0.4224, 0.5609, 0.1189], ["Hf", 0.7861, 0.3368, 0.3082], ["Hf", 0.0153, 0.6584, 0.3167], ["Hf", 0.7952, 0.5424, 0.0964], ["O", 0.4427, 0.1162, 0.3187], ["O", 0.7343, 0.5186, 0.2912], ["O", 0.1247, 0.5819, 0.4467], ["Hf", 0.7301, 0.0667, 0.134], ["Hf", 0.1775, 0.9959, 0.0751], ["Si", 0.0023, 0.1549, 0.2703], ["O", 0.7232, 0.0974, 0.7305], ["O", 0.7578, 0.1704, 0.9846], ["Hf", 0.079, 0.6233, 0.0218], ["Si", 0.3346, 0.4497, 0.8687], ["O", 0.0304, 0.8222, 0.3653], ["O", 0.3718, 0.7497, 0.0341], ["O", 0.3542, 0.5585, 0.3272], ["O", 0.025, 0.1988, 0.4089], ["Hf", 0.5426, 0.8376, 0.6803], ["O", 0.7564, 0.0512, 0.4742], ["Si", 0.5079, 0.2229, 0.25], ["Hf", 0.3112, 0.6182, 0.4987], ["O", 0.0042, 0.0444, 0.0034], ["O", 0.0542, 0.2532, 0.1672], ["N", 0.0885, 0.256, 0.9188], ["O", 0.0867, 0.0392, 0.2484], ["O", 0.8873, 0.6087, 0.9172], ["Si", 0.9649, 0.2722, 0.5216], ["O", 0.0189, 0.9658, 0.5949], ["Hf", 0.82, 0.7362, 0.7648], ["N", 0.9861, 0.4541, 0.0625], ["O", 0.6492, 0.606, 0.509], ["Si", 0.3613, 0.4668, 0.2132], ["N", 0.9296, 0.2002, 0.6495], ["O", 0.0469, 0.8221, 0.032], ["O", 0.2763, 0.3639, 0.765], ["O", 0.506, 0.9941, 0.7685], ["Hf", 0.182, 0.9158, 0.3608], ["O", 0.9746, 0.435, 0.2988], ["O", 0.2723, 0.9451, 0.9333], ["N", 0.8217, 0.3635, 0.8661], ["O", 0.8416, 0.5551, 0.6974], ["Si", 0.1513, 0.744, 0.7256], ["O", 0.8153, 0.9245, 0.0743], ["O", 0.9198, 0.659, 0.1584], ["O", 0.2371, 0.0088, 0.5024], ["Hf", 0.5448, 0.5402, 0.6457], ["O", 0.0038, 0.7223, 0.698], ["O", 0.6578, 0.7161, 0.0973], ["Hf", 0.925, 0.2641, 0.0056], ["O", 0.5086, 0.7608, 0.2728], ["N", 0.2209, 0.4057, 0.1808], ["Si", 0.9356, 0.9129, 0.9911], ["O", 0.5244, 0.9186, 0.5247], ["O", 0.6315, 0.2436, 0.3383], ["O", 0.8892, 0.6138, 0.4573], ["O", 0.6414, 0.688, 0.799], ["O", 0.1937, 0.7304, 0.8676], ["O", 0.5768, 0.2345, 0.8215], ["Hf", 0.116, 0.2761, 0.7435], ["O", 0.8847, 0.8748, 0.8577], ["O", 0.7429, 0.7454, 0.3289], ["O", 0.4401, 0.7842, 0.8367], ["O", 0.2118, 0.869, 0.6877], ["O", 0.2611, 0.8883, 0.1968], ["Hf", 0.6208, 0.3118, 0.9831], ["Si", 0.0652, 0.4047, 0.189], ["Hf", 0.3435, 0.7186, 0.2188], ["Si", 0.6434, 0.7961, 0.2282], ["O", 0.0333, 0.4657, 0.7724], ["O", 0.0672, 0.3728, 0.5666], ["Hf", 0.5274, 0.6503, 0.9627], ["Si", 0.3187, 0.8135, 0.913], ["O", 0.4443, 0.5386, 0.8256], ["Hf", 0.2377, 0.2912, 0.0306], ["O", 0.6431, 0.9425, 0.235], ["Hf", 0.8455, 0.0133, 0.6176], ["O", 0.284, 0.7688, 0.3928], ["O", 0.1981, 0.6258, 0.6533], ["Hf", 0.5706, 0.062, 0.4475], ["O", 0.1566, 0.6468, 0.1828], ["O", 0.4069, 0.4789, 0.5542], ["Hf", 0.0195, 0.5498, 0.5942], ["N", 0.8518, 0.1651, 0.2324], ["O", 0.1831, 0.1142, 0.7079], ["O", 0.6361, 0.5006, 0.9865], ["O", 0.2793, 0.139, 0.093], ["O", 0.2244, 0.5099, 0.9489], ["O", 0.5661, 0.1877, 0.1166], ["Si", 0.8947, 0.4904, 0.822], ["O", 0.541, 0.1593, 0.5957], ["O", 0.6466, 0.3984, 0.6554], ["O", 0.8354, 0.3382, 0.4832], ["Si", 0.1638, 0.9966, 0.6267], ["Si", 0.7443, 0.6207, 0.4035], ["Hf", 0.7588, 0.2791, 0.7094], ["O", 0.4517, 0.3534, 0.2316], ["O", 0.7411, 0.8539, 0.6543], ["O", 0.4426, 0.7032, 0.6074], ["O", 0.406, 0.3529, 0.965], ["O", 0.7615, 0.3629, 0.1206], ["Si", 0.568, 0.1159, 0.732]]}, "run_times": ["r²SCAN and HSE06 on the channel's crystal in our DFT code (8 atoms): 8 s on 16 vCPUs (Intel Xeon).", "melt, quench and vibrations of the glass with PET-MAD, 6 runs (102 atoms): 2,027 to 3,447 s each on 4 vCPUs (AMD EPYC).", "r²SCAN relaxation of the glass in our DFT code, 6 runs (102 atoms): 190 to 937 s each on 16 vCPUs (AMD EPYC, Intel Xeon).", "levels of the glass in our DFT code, once with HSE06 and twice with dielectric-dependent PBE0, 6 runs (102 atoms): 334 to 642 s each on 16 vCPUs (AMD EPYC).", "melt and quench of the insulator on the channel with PET-MAD, 10 runs (281 atoms): 1,062 to 3,410 s each on 16 vCPUs (AMD EPYC, Intel Xeon).", "r²SCAN relaxation of the stack in our DFT code, 10 runs (377 atoms): 217 to 727 s each on 16 vCPUs (AMD EPYC, Intel Xeon)."]}